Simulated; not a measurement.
{"formula": "Ba2Hf7O16", "space_group": "R-3", "property": "orbital make-up of the electronic states", "method": {"name": "r²SCAN, with Löwdin's projections of the states", "program": "our DFT code", "known_error": "In our tests on 61 crystals, our DFT code and VASP agreed within 0.05 eV on a centre and 1 point on a share nine times in ten, but another choice of orbitals often changes a share by 10 to 60% of itself, and typically moves a centre by 0.1 eV, or by 0.3 for an early metal's d and 0.7 for a metal's p."}, "notes": ["Our DFT code projects the states on free atoms' orbitals, made orthogonal by Löwdin's method, and our own script averages over energy, so counts and shares are approximate.", "A shell's centre is the mean energy of the middle 80% of its filled states, over all its element's atoms, and its marks are the means around their 10% and 90% points. Its count includes its share of the bonds, so a formally empty shell has one too.", "What a shell has below the lowest energy that is counted, as in the 2s bands of N, O and F, is left out, so its count can be short.", "Energies are from the valence-band top, and states are counted down to −12 eV, or −17 for Ba 5p. A shell may have gaps between its marks, so its centre is a mean and needn't be a level. Weight in a distant band can pull a mark far out, and the centre too.", "The shares of the highest filled and the lowest empty state are means over any states that are degenerate with them. Those within 0.3 eV can differ, since a flatter band nearby can outweigh that state.", "The rest of the states lies in shells that aren't named, such as most elements' outer s, or in no orbital, as between the atoms. Most metals' empty p shells aren't projected on, so their neighbours' counts and shares take in part of that weight.", "The empty d shell of Ba is projected on for the shares, and not for the counts.", "The d shell of Ba is wide enough to take in part of the neighbours' states, so its weight in the filled states can be too high.", "These states are calculated without spin–orbit coupling, which would split Ba 5p and Hf 5d.", "The remaining notes are on the crystal's structure and ground state.", "The gap in r²SCAN is typically 20 to 30% too narrow, by our tests."], "structure": {"cell": {"a": 6.437, "c": 27.028}, "sites": [["Ba", "6c", 0, 0, 0.3339], ["Hf", "3a", 0, 0, 0], ["Hf", "18f", 0.0028, 0.3672, 0.8835], ["O", "6c", 0, 0, 0.2337], ["O", "6c", 0, 0, 0.4328], ["O", "18f", 0.0053, 0.2677, 0.9549], ["O", "18f", 0.0126, 0.285, 0.1373]], "relaxed_in": "r²SCAN", "starting_structure": "a calculated one from the Materials Project"}, "values": {"filled_shells": {"Ba 5p": {"electrons_per_atom": 5.9, "centre_eV": -9.86, "lower_mark_eV": -10.3, "upper_mark_eV": -7.6}, "Hf 5d": {"electrons_per_atom": 1.7, "centre_eV": -2.98, "lower_mark_eV": -4.5, "upper_mark_eV": -1.1}, "O 2p": {"electrons_per_atom": 5.0, "centre_eV": -1.98, "lower_mark_eV": -4.1, "upper_mark_eV": -0.4}}, "shares_within_0.3_eV_of_the_valence_band_top_percent": {"O 2p": 94, "Hf 5d": 2, "Ba 5d": 1, "the rest": 3}, "shares_within_0.3_eV_of_the_conduction_band_bottom_percent": {"Hf 5d": 51, "Ba 5d": 34, "O 2p": 9, "the rest": 6}, "shares_of_the_highest_filled_state_percent": {"O 2p": 96, "Hf 5d": 2, "the rest": 3}, "shares_of_the_lowest_empty_state_percent": {"Hf 5d": 45, "Ba 5d": 41, "O 2p": 7, "the rest": 7}}, "ground_state": {"method": "r²SCAN", "program": "our DFT code", "energy_above_hull_meV_per_atom": 46, "magnetic_order": "none"}, "notes_on_the_results": {"notes": ["The highest energy at which Ba 5p holds most of the states is −9.41 eV, and the next band begins 4.35 eV above that."]}, "run_times": {"this_property": ["Our DFT code, r²SCAN single point with density of states, 2 runs (25 atoms, 5×5×5 k-mesh, 10×10×10 k-mesh for the density of states): 60 to 68 s each on 16 vCPUs (AMD EPYC).", "Of these, the runs added for the analysis of the shells (methods run: r²SCAN) used 18 vCPU-minutes.", "Of these, the runs added for the analysis of the band edges (methods run: r²SCAN) used 16 vCPU-minutes.", "A calculation may also rest on runs that weren't added for it."]}}